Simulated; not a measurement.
{"formula": "Sn2WO5", "space_group": "P2_1/c", "property": "vacancy", "of": {"defect": "O vacancy", "site": ["O", "4e", 0.3082, 0.1134, 0.6507], "charge": 0}, "method": {"name": "r²SCAN+rVV10 supercell, relaxed in a fixed cell", "program": "dft", "known_error": "In 25 pure metals the vacancy's energy was 0.3 eV from the measured one on average and up to 1.1 eV off, and O's in twelve oxides 0.8 eV and up to 1.9; no alloy or metallic compound was checked, and of magnetic compounds only two oxides, whose O vacancies were 0.3 and 0.9 eV too high."}, "notes": ["It is in a supercell of 128 atoms that repeats every 10.6 Å.", "In the compound the chemical potential of O is at most its element's, and wherever it is lower, the vacancy costs less by as much.", "Only the neutral defect was calculated, though in a crystal with a gap a charged one may cost less.", "An element's sites are numbered in the order in which the structure lists them.", "The values leave out spin–orbit coupling.", "The remaining notes are on the crystal's structure and ground state.", "The gap in r²SCAN+rVV10 is typically 20 to 30% too narrow, by our tests."], "values": {"formation_energy_with_its_atom_put_in_its_element_eV": 4.74, "the_same_with_no_atom_moved_eV": 5.29, "element_as": "O₂ molecules", "change_of_net_moment_muB": 0.0}, "structure": {"cell": {"a": 7.943, "b": 13.651, "c": 10.61, "beta": 114.41}, "sites": [["Sn", "4e", 0.059, 0.1501, 0.1083], ["Sn", "4e", 0.1931, 0.0982, 0.7984], ["Sn", "4e", 0.2601, 0.6476, 0.041], ["Sn", "4e", 0.4036, 0.6019, 0.7297], ["W", "4e", 0.2243, 0.168, 0.4626], ["W", "4e", 0.4317, 0.6736, 0.3954], ["O", "4e", 0.0161, 0.2157, 0.4862], ["O", "4e", 0.1479, 0.0587, 0.3755], ["O", "4e", 0.1756, 0.2372, 0.2921], ["O", "4e", 0.2212, 0.7193, 0.4167], ["O", "4e", 0.3082, 0.1134, 0.6507], ["O", "4e", 0.3119, 0.1809, 0.0617], ["O", "4e", 0.3516, 0.5633, 0.3046], ["O", "4e", 0.3741, 0.7419, 0.2206], ["O", "4e", 0.4825, 0.119, 0.9201], ["O", "4e", 0.4856, 0.1773, 0.5161]], "relaxed_in": "r²SCAN+rVV10", "starting_structure": "a calculated one from the Materials Project"}, "ground_state": {"method": "r²SCAN+rVV10", "program": "dft", "energy_above_hull_meV_per_atom": 29, "magnetic_order": "none"}, "notes_on_the_results": {"notes": ["Of the sites that DFT relaxed, the cheapest is O5.", "Relaxing moves the nearest atoms: 1 W by 0.11 Å outwards; 2 Sn by 0.21 to 0.40 Å inwards.", "The crystal's gap in r²SCAN+rVV10 is 2.21 eV, and the vacancy leaves 2.0 electrons in it, about 1.1 eV above the valence band.", "A learned potential (PET-OMat) gave DFT its first guesses. It also pushed the atoms around this vacancy to look for other minima, and the lowest that it reached in that way led DFT to the same energy as another starting structure. DFT also started from the undistorted crystal, and that gave the form that counts. Also relaxed: O2 from its first guess, 0.06 eV higher (its largest move is W's 0.67 Å, its shortest new contact is W–W at 2.63 Å and its highest filled level lies about 1.1 eV above the valence band); O9 from the undistorted crystal, 0.10 eV higher (its largest move is Sn's 0.58 Å, its shortest new contact is O–Sn at 2.90 Å and its highest filled level lies about 1.0 eV above the valence band); O8 from the undistorted crystal, 0.20 eV higher (its largest move is Sn's 0.46 Å, its shortest new contact is Sn–Sn at 3.34 Å and its highest filled level lies about 1.2 eV above the valence band); O6, 0.24 eV higher; O4, 0.25 eV higher; O1, 0.26 eV higher; O3 from the undistorted crystal, 0.28 eV higher; O2 from the undistorted crystal, 0.32 eV higher; O10, 0.36 eV higher; O9 from its first guess, whose vacancy moves to a neighbouring O6 site, 0.69 eV higher; O7 from its first guess, 0.77 eV higher; O5 from its first guess, 0.81 eV higher; and 2 more."]}, "run_times": {"this_property": ["The learned potential PET-OMat, relaxations of a supercell with a vacancy (127 atoms, 10 defect positions): 14 min on 16 vCPUs (AMD EPYC).", "r²SCAN+rVV10 relaxation in a fixed cell, 28 runs (4 k-points): from 95 s (128 atoms, 6 steps) to 12 min (127 atoms, spin-polarised, 25 steps) on 16 vCPUs (AMD EPYC), summing to 91 min.", "r²SCAN+rVV10 single point, 69 runs: from 34 s (64 atoms, 24 k-points) to 5.3 min (127 atoms, 4 k-points, spin-polarised) on 16 vCPUs, summing to 2.1 h.", "Together these used 61 vCPU-hours.", "Its runs, timed or not, include those on the perfect crystal, but not any shared ones behind its element's energy."]}}